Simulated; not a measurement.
{"conductor": "Ni2Al3 (D513)", "space_group": "P-3m1 (164)", "shape": "a free-standing wire along [0001]", "atoms_in_the_bare_cut's_repeat": "Al3Ni2", "nominal_diameter_nm_at_r²SCAN's_lattice": 0.42, "series": ["The wires of Ni2Al3 (D513) along [0001]"], "about": "The ballistic conductance counts the channels that are open along the current, with the atoms at rest. It's the most that this perfect periodic structure could pass, with ideal contacts, and isn't a resistivity: a real line conducts far less once it's longer than a mean free path, and roughness can scatter its surface's states most.", "method": "Plane-wave PAW DFT in VASP, in r²SCAN, PBEsol and RPBE, at 450 eV, with the datasets Al and Ni, about 11 Å of vacuum and no dipole correction. The structure is r²SCAN's, and in PBEsol and RPBE it's scaled evenly to that method's own bulk volume, without being relaxed again. The self-consistent run, which gives the work function, has a Gaussian smearing of 0.06 eV, and k-points that span 60 Å or more. In its fixed potential we took the bands and their slopes at 58 k-points in r²SCAN, on a mesh that is 6 times as fine near the Fermi level. Our own script then continued each level linearly across its cell of that mesh, found the chemical potential at 300 K, and averaged the number of open channels over the electrons' energies. The bulk's values are calculated likewise, along the same direction. The nominal diameter and cross-section are those of a cylinder that holds the conductor's atoms at the bulk's mean volume for an atom. The excess energy is at 0 K, over as much of the bulk crystal as its atoms make. 1 fΩ m² is 10⁻¹⁵ Ω m², and one quantum is 77.5 µS.", "structure_found_by": "Of the round cuts of about this diameter through the crystal, we took the one that breaks the fewest bonds for its girth and keeps near the formula, by a count of bonds and not by DFT. It keeps r²SCAN's bulk lattice along its axis, in the shortest repeat. PBEsol relaxed all its atoms, both as cut and from a shaken start with no symmetry. The shaken one ended no lower, to within 4 meV, so r²SCAN then relaxed the other. Longer repeats and other packings weren't searched, so it needn't be the lowest form, and a real wire might reconstruct or break up. r²SCAN's relaxation has 0.1 eV of smearing, and k-points that span 80 Å or more. With those it also tried a start with parallel moments and one with mixed signs. No moment of 0.1 μB stayed that lowers the cell by 3 meV. r²SCAN's final run at that structure had no spin and a conductance along [0001] of 1.39 per fΩ m². Another start ended 6 meV lower, with a largest moment of 0.02 μB and a conductance along [0001] of 1.38 per fΩ m². On k-points that span 150 Å, a new start gained 3.7 meV at best. We then relaxed it once more, from that other start, with those k-points and the final run's smearing, and with each stage taking the last one's density. It then lay 4 meV below the first of those two states. The results are all at this last structure, where the other methods have no spin, unless a start from r²SCAN's moments, scaled up, ended over 3 meV lower, and a gain of under 30 meV held on denser k-points. Another magnetic order may be lower still.", "tests": "Our sums gave free electrons' exact conductance within 1% in one, two and three dimensions, but they can miscount at a node or a small gap, usually upwards, unless the mesh there is very fine. Several metals' bulk conductances are within about 1% of those that a second code, our DFT code, gave by another method, and CoSi's and CuAl2's within 3%. A finer mesh moved most tested bulks' by at most about 1%. In six wires, of Cu, Ru, Mo, NiAl, CoSi and NbAs, a cutoff of 600 eV, 5 Å more vacuum or denser k-points in the self-consistent run moved r²SCAN's conductance by at most 1.3%, its excess energy by 0.2% and its work function by 0.09 eV (2%). Two other settings matter more. ", "lab_check": "The conductance hasn't been checked against measurements. The work functions missed our check, on 24 clean faces of ten elements, in films of 1.5 nm or more, against Derry, Kern and Worth's recommended values (as arXiv:1902.07811 quotes them). On average r²SCAN's were 0.28 eV (5.9%) off, PBEsol's 0.20 eV (4.2%) and RPBE's 0.41 eV (8.7%), mostly too low, where our mark was 5%. Their changes between faces were 38 to 43% off, against a mark of 35%, though about 89% had the right sign.", "doubts": ["Some of these results are doubtful; see the notes after them."], "results": {"r²SCAN": {"ballistic_conductance_along": {"[0001]": {"in_quanta_of_2e2_over_h": 2.47, "per_area_of_the_cross_section_per_fOhm_m2": 1.38, "the_bulk's_per_fOhm_m2": 0.427, "over_the_bulk's": 3.24, "quanta_with_the_chemical_potential_shifted_by_eV": {"-0.2": 1.94, "-0.1": 2.11, "+0.1": 2.69, "+0.2": 2.86}, "percent_in_the_up_spin": 59, "conductivity_over_the_bulk's_if_all_states_had_one_lifetime": 2.75}}, "density_of_states_at_the_chemical_potential_per_eV_and_atom_of_the_conductor": 0.584, "the_bulk's_density_of_states": 0.245, "work_function_eV": 4.12, "excess_energy_eV_per_atom": 1.685, "excess_energy_per_nominal_surface_J_m2": 2.1, "moments_in_the_atoms'_spheres_muB": {"least": -0.02, "most": 0.02, "sum": 0.0}}, "PBEsol": {"lengths_scaled_by": 1.0001, "ballistic_conductance_along": {"[0001]": {"in_quanta_of_2e2_over_h": 2.5, "per_area_of_the_cross_section_per_fOhm_m2": 1.39, "the_bulk's_per_fOhm_m2": 0.462, "over_the_bulk's": 3.02, "quanta_with_the_chemical_potential_shifted_by_eV": {"-0.2": 1.95, "-0.1": 2.02, "+0.1": 2.97, "+0.2": 2.9}, "conductivity_over_the_bulk's_if_all_states_had_one_lifetime": 2.06}}, "density_of_states_at_the_chemical_potential_per_eV_and_atom_of_the_conductor": 0.822, "the_bulk's_density_of_states": 0.273, "work_function_eV": 4.05, "excess_energy_eV_per_atom": 1.693, "excess_energy_per_nominal_surface_J_m2": 2.11}, "RPBE": {"lengths_scaled_by": 1.017, "ballistic_conductance_along": {"[0001]": {"in_quanta_of_2e2_over_h": 2.45, "per_area_of_the_cross_section_per_fOhm_m2": 1.32, "the_bulk's_per_fOhm_m2": 0.449, "over_the_bulk's": 2.94, "quanta_with_the_chemical_potential_shifted_by_eV": {"-0.2": 1.91, "-0.1": 2.01, "+0.1": 2.96, "+0.2": 2.81}, "conductivity_over_the_bulk's_if_all_states_had_one_lifetime": 1.96}}, "density_of_states_at_the_chemical_potential_per_eV_and_atom_of_the_conductor": 0.85, "the_bulk's_density_of_states": 0.286, "work_function_eV": 3.95, "excess_energy_eV_per_atom": 1.386, "excess_energy_per_nominal_surface_J_m2": 1.67}}, "agreement_on_the_conductance_per_area": {"[0001]": {"range_across_methods_as_percent_of_their_mean": 5, "it_is": "above the bulk's in every method"}}, "inside_the_wire": {"about": "In r²SCAN. The shares of the conductance along [0001] weigh each state by its projections on the atoms' spheres, which favour d orbitals.", "a_bond_joins_atoms_of_the_ideal_cut_within_A": 2.91, "percent_of_the_bulk's_bonds_lost": 57, "mean_change_in_a_bond's_length_percent": -3.7, "widest_distance_across_between_nuclei_A": 2.3, "percent_of_atoms_that_lost_a_bond": 100, "percent_of_the_conductance_on_those": 100}, "structure_in_r²SCAN": {"repeat_A": [[4.8657, 0.0, 0.0]], "currents'_directions": {"[0001]": [1.0, 0.0, 0.0]}, "atoms_A": [["Al", 0.0, 4.305, 4.841], ["Al", 3.122, 2.393, 5.895], ["Ni", 0.724, 2.503, 6.002], ["Al", 1.744, 4.348, 7.024], ["Ni", 4.142, 4.2, 6.982]]}, "notes_on_the_results": {"doubts": ["It has moments in r²SCAN, unlike the bulk in these runs. r²SCAN tends to overestimate a metal's moments, so they may be too large or spurious.", "Only r²SCAN's values are of a state with spin, as the other methods' final runs have none, which is part of their spread.", "In r²SCAN two starts ended in different states of the spins, and this is the lowest that we found."]}, "run_times": ["r²SCAN relaxation of a bulk crystal, in VASP, 2 runs (5 atoms): 68 to 247 s each on 16 vCPUs (AMD EPYC).", "r²SCAN bands of a bulk crystal, in VASP (5 atoms): 416 s on 32 vCPUs (AMD EPYC).", "PBEsol relaxation of a bulk crystal, in VASP, 2 runs (5 atoms): 26 to 65 s each on 16 vCPUs (Intel Xeon).", "PBEsol bands of a bulk crystal, in VASP (5 atoms): 139 s on 32 vCPUs (AMD EPYC).", "RPBE relaxation of a bulk crystal, in VASP, 2 runs (5 atoms): 31 to 54 s each on 16 vCPUs (AMD EPYC).", "RPBE bands of a bulk crystal, in VASP (5 atoms): 192 s on 32 vCPUs (AMD EPYC).", "PBEsol relaxation of a wire, in VASP, 2 runs (5 atoms): 52 to 59 s each on 16 vCPUs (AMD EPYC).", "r²SCAN relaxation of a wire, in VASP (5 atoms): 157 s on 16 vCPUs (Intel Xeon).", "r²SCAN single point of a wire, in VASP, 8 runs (5 atoms): 77 to 887 s each on 16 vCPUs (AMD EPYC, Intel Xeon).", "r²SCAN bands of a wire, in VASP, 2 runs (5 atoms): 293 to 582 s each on 16 vCPUs (AMD EPYC).", "r²SCAN single point of a bulk crystal, in VASP (5 atoms): 129 s on 16 vCPUs (AMD EPYC).", "PBEsol bands of a wire, in VASP, 2 runs (5 atoms): 176 to 224 s each on 16 vCPUs (AMD EPYC, Intel Xeon).", "PBEsol single point of a bulk crystal, in VASP (5 atoms): 41 s on 16 vCPUs (AMD EPYC).", "RPBE bands of a wire, in VASP, 2 runs (5 atoms): 219 to 250 s each on 16 vCPUs (Intel Xeon).", "RPBE single point of a bulk crystal, in VASP (5 atoms): 72 s on 16 vCPUs (Intel Xeon).", "r²SCAN relaxation and then bands of a wire, in VASP (5 atoms): 1,542 s on 16 vCPUs (Intel Xeon).", "PBEsol single point of a wire, in VASP (5 atoms): 57 s on 16 vCPUs (Intel Xeon).", "RPBE single point of a wire, in VASP (5 atoms): 61 s on 16 vCPUs (Intel Xeon)."]}